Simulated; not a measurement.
{"formula": "Ca3Mg2Fe(CO3)6", "space_group": "P-1", "property": "effective masses", "method": {"name": "r²SCAN+U without spin–orbit coupling or phonons, as the bare bands' conductivity masses, averaged over each edge's carriers at 300 K", "program": "The DFT code and BoltzTraP2 26.3.1"}, "notes": ["A carrier's mass is the harmonic mean over directions.", "The distance to the next band is the least at one k-point, among the states within 0.1 eV of the edge.", "The moments are held in their order, which a real crystal may have lost at 300 K. Another order, even of nearly the same energy, can halve or double a heavy mass.", "Values are capped at 50 mₑ. A heavier mass is only rough, and the interpolation's noise can make it far too light.", "The calculated cell is nearly 6 copies of a smaller one. That folds the bands, so the next band can be the same one, brought from another wavevector.", "These masses can depend strongly on the U, and with the same U two codes differed by a quarter in one of our tests. Real carriers in such a crystal may hop as small polarons, which are left out.", "The remaining notes are on the crystal's structure and ground state.", "In our tests on oxides, the gap in r²SCAN with a U missed measured ones by 0.5 eV on average, and was about as often too wide as too narrow.", "r²SCAN+U can choose the wrong magnetic order, or give one to a crystal that really has none."], "caution": "Some of these results are doubtful; see the notes after them.", "values": {"electron_mass_mₑ": 17, "electron_masses_by_direction_mₑ": {"at 3° from [110]": 6.9, "at 11° from [1−10]": 29, "normal to the ab plane": "over 50"}, "electron_density_of_states_mass_mₑ": 7.9, "effective_density_of_conduction_states_at_300_K_per_cm3": 5.5e+20, "distance_to_the_next_conduction_band_of_its_spin_eV": 0.08, "hole_mass_mₑ": "over 50", "hole_masses_by_direction_mₑ": {"at 2° from [110]": "over 50", "at 16° from [1−10]": "over 50", "normal to the ab plane": "over 50"}, "hole_density_of_states_mass_mₑ": 21, "effective_density_of_valence_states_at_300_K_per_cm3": 2.5e+21, "distance_to_the_next_valence_band_of_its_spin_eV": 1.19}, "structure": {"cell": {"a": 4.819, "b": 6.019, "c": 12.374, "alpha": 100.4, "beta": 89.61, "gamma": 113.69}, "sites": [["Ca", "1a", 0, 0, 0], ["Ca", "2i", 0.345, 0.6661, 0.6697], ["Mg", "2i", 0.3316, 0.6682, 0.166], ["Fe", "1b", 0, 0, 0.5], ["C", "2i", 0.0127, 0.0151, 0.7496], ["C", "2i", 0.3234, 0.6466, 0.9192], ["C", "2i", 0.3368, 0.6867, 0.4134], ["O", "2i", 0.0678, 0.9089, 0.6574], ["O", "2i", 0.0721, 0.691, 0.4225], ["O", "2i", 0.1254, 0.5664, 0.8367], ["O", "2i", 0.2113, 0.0989, 0.8322], ["O", "2i", 0.2457, 0.9711, 0.2393], ["O", "2i", 0.2648, 0.7439, 0.0129], ["O", "2i", 0.4063, 0.5995, 0.3198], ["O", "2i", 0.4155, 0.3617, 0.0932], ["O", "2i", 0.4756, 0.2383, 0.5014]], "relaxed_in": "r²SCAN+U (U = 2.5 eV on Fe)", "starting_structure": "a calculated one from the Materials Project"}, "ground_state": {"method": "r²SCAN+U", "program": "dft", "energy_above_hull_meV_per_atom": 0, "magnetic_order": "antiferromagnetic"}, "notes_on_the_results": {"notes": ["Electrons: 6.91 mₑ at 3° from [110], 29.0 at 11° from [1−10] and 690 normal to the ab plane, with a harmonic mean of 16.6. Their density-of-states mass, with all bands and valleys, is 7.88 mₑ. At the edge's own wavevector, the next band of its spin lies 0.16 eV higher. Among the states within 0.1 eV of the edge, that vertical distance falls to about 0.08 eV.", "Holes: 640 mₑ at 2° from [110], 3200 at 16° from [1−10] and 45000 normal to the ab plane, with a harmonic mean of 1600. Their density-of-states mass, with all bands and valleys, is 21.4 mₑ. At the edge's own wavevector, the next band of its spin lies 1.22 eV lower. Among the states within 0.1 eV of the edge, that vertical distance falls to about 1.19 eV."], "on_the_method": {"known_error": "We have no test on magnets or on bands as narrow as its electrons' and holes', whose masses depend strongly on the functional and the U, and whose real carriers often hop as small polarons."}}, "run_times": {"this_property": ["r²SCAN+U single point with band energies, 4 runs (60 atoms, 72 k-points, spin-polarised): from 2.1 min (bands at 52 k-points) to 5.5 min (bands at 320 k-points) on 16 vCPUs (AMD EPYC), summing to 15 min.", "BoltzTraP2, band interpolation and Boltzmann transport (60 atoms, 8 bands, 89 irreducible k-points): 4 s on 4 vCPUs (AMD EPYC).", "Together these used 3.9 vCPU-hours."]}}